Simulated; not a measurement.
{"formula": "Ba4GeSb", "space_group": "Pnma", "property": "electric field gradients and quadrupole couplings", "method": {"name": "r²SCAN", "program": "dft", "known_error": "In our tests on 74 crystals, none a known magnet or with a U, 83 quadrupole couplings lay typically 10% from the measured ones, but small ones can be far off, and in four salts with nearly degenerate d orbitals Fe's Mössbauer splittings were mostly 1.6 to 3 times too large."}, "notes": ["The gradients are for atoms at rest. Vzz is the tensor's principal value of largest size. A coupling is the size of eQVzz/h, for the isotope's tabulated quadrupole moment Q (Stone, IAEA, INDC(NDS)-0833, 2021). A site's number counts its element's sites in the structure's order.", "Spin–orbit coupling is left out, which can move the gradients at and beside Sb. In our tests it moved some heavy elements' by next to nothing, and Bi's in Bi₂Se₃ by over half.", "The gradients are those of the magnetic state, whose order, uneven filling of the orbitals or slight distortion can give a site a gradient or an asymmetry that the structure's symmetry forbids. Where it makes a site's atoms differ, the largest is given. An NQR line leaves out the hyperfine field of that order, which would split it."], "caution": "Some of these results are doubtful; see the notes after them.", "structure": {"cell": {"a": 9.365, "b": 5.262, "c": 20.101}, "sites": [["Ba", "4c", 0.0247, 0.25, 0.2105], ["Ba", "4c", 0.0305, 0.25, 0.9384], ["Ba", "4c", 0.1324, 0.25, 0.6479], ["Ba", "4c", 0.1444, 0.25, 0.4392], ["Ge", "4c", 0.2582, 0.25, 0.0634], ["Sb", "4c", 0.2735, 0.25, 0.806]], "relaxed_in": "r²SCAN", "starting_structure": "a calculated one from the Alexandria database"}, "values": {"sites": {"Ba1": {"Vzz_1e21_V_per_m2": -6.95, "asymmetry": 0.96, "isotope": "137Ba", "quadrupole_coupling_size_MHz": 39.7, "highest_NQR_line_MHz": 22.7}, "Ba2": {"Vzz_1e21_V_per_m2": -9.99, "asymmetry": 0.17, "isotope": "137Ba", "quadrupole_coupling_size_MHz": 57.0, "highest_NQR_line_MHz": 28.6}, "Ba3": {"Vzz_1e21_V_per_m2": 6.16, "asymmetry": 0.06, "isotope": "137Ba", "quadrupole_coupling_size_MHz": 35.2, "highest_NQR_line_MHz": 17.6}, "Ba4": {"Vzz_1e21_V_per_m2": null}, "Ge": {"Vzz_1e21_V_per_m2": null}, "Sb": {"Vzz_1e21_V_per_m2": -3.76, "asymmetry": 0.83, "Vzz_axis": "at 16° to its shortest bond (to Ba)", "isotope": "121Sb", "quadrupole_coupling_size_MHz": 49.4, "highest_NQR_line_MHz": 13.4}}}, "ground_state": {"method": "r²SCAN", "program": "dft", "energy_above_hull_meV_per_atom": 40, "magnetic_order": "antiferromagnetic"}, "notes_on_the_results": {"notes": ["In 10²¹ V/m², Vzz comes out as −1.56 (asymmetry 0.79) at Ba4 and +3.69 (asymmetry 0.47) at Ge. That isn't given as a value, since it changes much with the k-points.", "At Sb, a coarser mesh of k-points changes the gradient by 9%.", "By Löwdin's projections, Sb's p orbital along the axis of Vzz holds 1.33 electrons, and the two across it 1.32 each on average. These counts move charge from anions to cations, so they compare only between sites with like neighbours, and to about 0.03 electron. In our tests an imbalance of under 0.2 electron followed the gradient poorly.", "At Ba1, Ba2 and Ba3, a coarser mesh of k-points may change the gradient by up to a quarter, or by 0.04 × 10²¹ V/m² where it is small.", "Where the asymmetry is near 1, Vzz's sign and axis say little.", "The remaining notes are on the crystal's structure and ground state.", "Only some starts reach its moments, and DFT often gives such a metal moments that the real one lacks, so this one's may not be real."]}, "run_times": {"this_property": ["r²SCAN single point with electric field gradients, 2 runs (48 atoms, spin-polarised): 6.8 min (24 k-points) and 17 min (60 k-points) on 16 vCPUs.", "r²SCAN single point (48 atoms, 48 k-points, spin-polarised): 13 min on 16 vCPUs (Intel Xeon).", "Together these used 9.8 vCPU-hours."]}}